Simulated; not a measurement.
{"formula": "YRh2Zn", "space_group": "Fm-3m", "property": "Bader charges", "method": {"name": "r²SCAN, with Bader's analysis of the density", "program": "our DFT code", "known_error": "In our tests on over 100 crystals, our DFT code's and VASP's mean charges of an element differed by 0.01 e in the median, and by about 0.3 e at most, in perchlorates, where our DFT code's match a calculation with all the electrons."}, "notes": ["A Bader charge is not an oxidation state: in a salt it's usually smaller, and in an alloy it also counts how the atoms share the space.", "Our own script averages the atoms' charges, and gives any maximum of the density on a bond between two like atoms of a non-metal or metalloid to those atoms.", "Electrons between the atoms, as in an electride, count as an atom's unless the density has a maximum there."], "caution": "The crystal's structure or ground state is in some doubt; see the notes after the results.", "structure": {"cell": {"a": 6.406}, "sites": [["Y", "4a", 0, 0, 0], ["Rh", "8c", 0.25, 0.25, 0.25], ["Zn", "4b", 0.5, 0.5, 0.5]], "relaxed_in": "r²SCAN", "starting_structure": "a calculated one from the Materials Project"}, "values": {"mean_charges_e": {"Y": 1.62, "Rh": -0.92, "Zn": 0.21}, "mean_basin_volumes_Å3": {"Y": 12.9, "Rh": 19.8, "Zn": 13.3}}, "ground_state": {"method": "r²SCAN", "program": "our DFT code", "energy_above_hull_meV_per_atom": 39, "magnetic_order": "none"}, "notes_on_the_results": {"notes": ["The remaining notes are on the crystal's structure and ground state.", "Another structure of this formula, one built by analogy with a form of YRh₂Ge, in space group P6_3/mmc, lies 30 meV per atom below the crystal."]}, "run_times": {"this_property": ["Our DFT code, r²SCAN single point with Bader charges (4 atoms, 15×15×15 k-mesh): 15 s on 4 vCPUs (Intel Xeon)."]}}